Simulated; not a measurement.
{"material": "CdS₀.₄₃₇₅Se₀.₅₆₂₅/AlSb on GaSb(110)", "family": "junctions between semiconductors of different families", "design": {"substrate": "GaSb", "face": "110", "first": "CdS0.4375Se0.5625", "second": "AlSb"}, "junction": "CdS₀.₄₃₇₅Se₀.₅₆₂₅/AlSb on GaSb(110)", "substrate": "GaSb", "face": "110", "method": "VASP. Each layer is strained to the substrate's lattice and relaxed in r²SCAN+rVV10. Its band edges are HSE06's, plus the shift that spin–orbit coupling gives the valence edge in r²SCAN. A superlattice of the two, relaxed in r²SCAN, lines them up. An alloy's conduction edge is the centre of its lowest unfolded valley. Its valence edge comes from the centre of its cell's three top levels, split again by the standard three-band formula, with its parents' calculated splitting under this strain and the cell's own strength of spin–orbit coupling.", "check_against_measurements": {"summary": "Against 14 measured junctions between families, the barrier for holes missed by 0.38 eV on average and by up to 0.75. Ten have germanium or its tin alloy as one side, six of them from one laboratory, and all ten steps came out too large in size. Only two join a III–V to a II–VI, and both came out about 0.2 eV too small. The other two, with silicon and copper chloride, came out 0.6 eV too small, and silicon-rich layers were left out of these rules after that was seen. Ten were measured on (001), where the offset depends on the interface's make-up, and all were calculated on (110). Barriers for electrons missed by 0.34 on average, their changes were no better than predicting none, and the gaps weren't scored.", "properties": {"barrier for holes": {"bar": "missed, with values 0.38 eV off on average against a bar of 0.34, though its error in a change is 0.17 where predicting no change has 0.49", "least_change_taken_as_resolved": "0.65 eV"}}, "failed": {"barrier for electrons": "an error in a change of 0.34 eV, against a bar of 0.17 and 0.33 for predicting no change"}}, "limits": "The atoms are at rest and the interfaces abrupt. Each layer is taken as coherent and uniform, whether or not it could be grown so. This method's gaps are mostly too small, by up to about 0.3 eV in cubic III–V compounds, 0.5 in cubic II–VI ones and 0.9 in ZnO, so it can close a narrow gap that is really open. Real interfaces between families mix and dope each other, which is left out. Against the centre of the top levels in cells of 256 atoms, in r²SCAN without spin–orbit coupling, an alloy's valence edge was mostly within 0.04 eV, but up to 0.12 too low in alloys of very unlike anions, whose highest, partly localised level lay up to 0.18 above it. The small cell also mixes the valleys, so the conduction edge can lie 0.3 eV above the cell's lowest level, and is then uncertain by about 0.1.", "definition": "A barrier is the step in energy that a carrier meets in passing from the first layer into the second, as the mean of the superlattice's two interfaces. For electrons it is the second layer's conduction edge less the first's, and for holes the first layer's valence edge less the second's.", "barriers_eV": {"HSE06": {"electrons": 1.306, "holes": -1.247}, "HSE06 with spin–orbit coupling": {"electrons": 1.306, "holes": -1.393}}, "alignment_as_calculated": "of type II, with electrons in the first layer and holes in the second, whose edges lie 0.13 eV apart (within the method's error of touching)", "first_layer": {"material": "CdS0.4375Se0.5625", "cell": "one special quasirandom structure of 32 atoms", "unstrained_a_by_Vegards_law_A": 6.005, "mean_strain_in_plane_percent": 1.73, "strain_along_growth_axis_percent": -1.81, "mean_tensile_stress_in_plane_GPa": 1.5, "mean_bond_lengths_A": {"Cd–S": 2.564, "Cd–Se": 2.657}, "band_gap_eV": {"HSE06": 1.569, "HSE06 with spin–orbit coupling": 1.52}, "HSE06_valleys_above_conduction_edge_eV": {"Γ": [0.0], "L": [1.82, 1.81, 2.02, 2.02], "X": [2.47, 2.47, 2.42], "Δ": [2.57, 2.57, 2.51]}, "splitting_of_top_two_valence_bands_from_its_parents_under_this_strain_eV": 0.114, "small_cells_own_highest_level_above_the_valence_edge_eV": 0.008, "structure_before_relaxing": {"cell_A": [[8.639, 0.0, 0.0], [0.0, 12.218, 0.0], [0.0, 0.0, 8.405]], "symbols": ["Cd", "S", "Cd", "S", "Cd", "Se", "Cd", "Se", "Cd", "S", "Cd", "S", "Cd", "Se", "Cd", "S", "Cd", "Se", "Cd", "Se", "Cd", "Se", "Cd", "Se", "Cd", "S", "Cd", "S", "Cd", "Se", "Cd", "Se"], "positions_A": [[0.0, 0.0, 1.051], [0.0, 1.527, 3.152], [2.16, 3.054, 3.152], [2.16, 4.582, 1.051], [0.0, 0.0, 5.253], [0.0, 1.527, 7.355], [2.16, 3.054, 7.355], [2.16, 4.582, 5.253], [0.0, 6.109, 1.051], [0.0, 7.636, 3.152], [2.16, 9.164, 3.152], [2.16, 10.691, 1.051], [0.0, 6.109, 5.253], [0.0, 7.636, 7.355], [2.16, 9.164, 7.355], [2.16, 10.691, 5.253], [4.32, 0.0, 1.051], [4.32, 1.527, 3.152], [6.48, 3.054, 3.152], [6.48, 4.582, 1.051], [4.32, 0.0, 5.253], [4.32, 1.527, 7.355], [6.48, 3.054, 7.355], [6.48, 4.582, 5.253], [4.32, 6.109, 1.051], [4.32, 7.636, 3.152], [6.48, 9.164, 3.152], [6.48, 10.691, 1.051], [4.32, 6.109, 5.253], [4.32, 7.636, 7.355], [6.48, 9.164, 7.355], [6.48, 10.691, 5.253]]}, "structure_after_relaxing": {"cell_A": [[8.639, 0.0, 0.0], [0.0, 12.218, 0.0], [0.0, 0.0, 8.339]], "symbols": ["Cd", "S", "Cd", "S", "Cd", "Se", "Cd", "Se", "Cd", "S", "Cd", "S", "Cd", "Se", "Cd", "S", "Cd", "Se", "Cd", "Se", "Cd", "Se", "Cd", "Se", "Cd", "S", "Cd", "S", "Cd", "Se", "Cd", "Se"], "positions_A": [[0.001, -0.097, 1.101], [0.024, 1.505, 3.102], [2.097, 3.014, 3.067], [2.151, 4.62, 1.076], [0.067, -0.025, 5.15], [0.022, 1.509, 7.318], [2.158, 3.099, 7.361], [2.152, 4.62, 5.184], [0.065, 6.105, 1.102], [0.02, 7.702, 3.102], [2.16, 9.139, 3.121], [2.148, 10.696, 1.079], [0.0, 6.177, 5.15], [0.022, 7.693, 7.318], [2.154, 9.269, 7.298], [2.145, 10.687, 5.172], [4.321, -0.15, 1.056], [4.301, 1.524, 3.105], [6.547, 2.946, 3.123], [6.486, 4.629, 1.072], [4.252, -0.08, 5.202], [4.297, 1.511, 7.321], [6.48, 3.028, 7.299], [6.487, 4.622, 5.18], [4.252, 6.091, 1.108], [4.299, 7.7, 3.102], [6.479, 9.071, 3.068], [6.493, 10.697, 1.084], [4.319, 6.163, 5.144], [4.297, 7.691, 7.318], [6.484, 9.199, 7.359], [6.492, 10.698, 5.175]]}}, "second_layer": {"material": "AlSb", "cell": "four atoms", "unstrained_a_by_Vegards_law_A": 6.165, "mean_strain_in_plane_percent": -0.91, "strain_along_growth_axis_percent": 0.58, "mean_tensile_stress_in_plane_GPa": -1.1, "mean_bond_lengths_A": {"Al–Sb": 2.659}, "band_gap_eV": {"HSE06": 1.627, "HSE06 with spin–orbit coupling": 1.433}, "HSE06_valleys_above_conduction_edge_eV": {"X": [0.08, 0.08, -0.0], "Δ": [0.07, 0.07, 0.0], "L": [0.34, 0.34, 0.2, 0.2], "Γ": [0.64]}, "r2SCAN_splitting_of_top_two_valence_bands_eV": 0.077, "structure_before_relaxing": {"cell_A": [[4.32, 0.0, 0.0], [0.0, 6.109, 0.0], [0.0, 0.0, 4.383]], "symbols": ["Al", "Sb", "Al", "Sb"], "positions_A": [[0.0, 0.0, 1.096], [0.0, 1.527, 3.287], [2.16, 3.054, 3.287], [2.16, 4.582, 1.096]]}, "structure_after_relaxing": {"cell_A": [[4.32, 0.0, 0.0], [0.0, 6.109, 0.0], [0.0, 0.0, 4.385]], "symbols": ["Al", "Sb", "Al", "Sb"], "positions_A": [[-0.0, 0.007, 1.096], [0.0, 1.52, 3.288], [2.16, 3.062, 3.288], [2.16, 4.575, 1.096]]}}, "superlattice_before_relaxing": {"cell_A": [[8.639, 0.0, 0.0], [0.0, 12.218, 0.0], [0.0, 0.0, 34.216]], "symbols": ["Cd", "S", "Cd", "S", "Cd", "Se", "Cd", "Se", "Cd", "S", "Cd", "S", "Cd", "Se", "Cd", "S", "Cd", "Se", "Cd", "Se", "Cd", "Se", "Cd", "Se", "Cd", "S", "Cd", "S", "Cd", "Se", "Cd", "Se", "Cd", "S", "Cd", "S", "Cd", "Se", "Cd", "Se", "Cd", "S", "Cd", "S", "Cd", "Se", "Cd", "S", "Cd", "Se", "Cd", "Se", "Cd", "Se", "Cd", "Se", "Cd", "S", "Cd", "S", "Cd", "Se", "Cd", "Se", "Al", "Sb", "Al", "Sb", "Al", "Sb", "Al", "Sb", "Al", "Sb", "Al", "Sb", "Al", "Sb", "Al", "Sb", "Al", "Sb", "Al", "Sb", "Al", "Sb", "Al", "Sb", "Al", "Sb", "Al", "Sb", "Al", "Sb", "Al", "Sb", "Al", "Sb", "Al", "Sb", "Al", "Sb", "Al", "Sb", "Al", "Sb", "Al", "Sb", "Al", "Sb", "Al", "Sb", "Al", "Sb", "Al", "Sb", "Al", "Sb", "Al", "Sb", "Al", "Sb", "Al", "Sb", "Al", "Sb", "Al", "Sb"], "positions_A": [[0.001, 12.121, 1.101], [0.024, 1.505, 3.102], [2.097, 3.014, 3.067], [2.151, 4.62, 1.076], [0.067, 12.193, 5.15], [0.022, 1.509, 7.318], [2.158, 3.099, 7.361], [2.152, 4.62, 5.184], [0.065, 6.105, 1.102], [0.02, 7.702, 3.102], [2.16, 9.139, 3.121], [2.148, 10.696, 1.079], [0.0, 6.177, 5.15], [0.022, 7.693, 7.318], [2.154, 9.269, 7.298], [2.145, 10.687, 5.172], [4.321, 12.068, 1.056], [4.301, 1.524, 3.105], [6.547, 2.946, 3.123], [6.486, 4.629, 1.072], [4.252, 12.138, 5.202], [4.297, 1.511, 7.321], [6.48, 3.028, 7.299], [6.487, 4.622, 5.18], [4.252, 6.091, 1.108], [4.299, 7.7, 3.102], [6.479, 9.071, 3.068], [6.493, 10.697, 1.084], [4.319, 6.163, 5.144], [4.297, 7.691, 7.318], [6.484, 9.199, 7.359], [6.492, 10.698, 5.175], [0.001, 12.121, 9.44], [0.024, 1.505, 11.441], [2.097, 3.014, 11.406], [2.151, 4.62, 9.415], [0.067, 12.193, 13.489], [0.022, 1.509, 15.656], [2.158, 3.099, 15.7], [2.152, 4.62, 13.522], [0.065, 6.105, 9.441], [0.02, 7.702, 11.44], [2.16, 9.139, 11.46], [2.148, 10.696, 9.418], [0.0, 6.177, 13.488], [0.022, 7.693, 15.657], [2.154, 9.269, 15.637], [2.145, 10.687, 13.511], [4.321, 12.068, 9.395], [4.301, 1.524, 11.443], [6.547, 2.946, 11.462], [6.486, 4.629, 9.411], [4.252, 12.138, 13.54], [4.297, 1.511, 15.659], [6.48, 3.028, 15.637], [6.487, 4.622, 13.519], [4.252, 6.091, 9.447], [4.299, 7.7, 11.44], [6.479, 9.071, 11.406], [6.493, 10.697, 9.422], [4.319, 6.163, 13.483], [4.297, 7.691, 15.657], [6.484, 9.199, 15.698], [6.492, 10.698, 13.514], [0.0, 0.007, 17.773], [0.0, 1.52, 19.966], [2.16, 3.062, 19.966], [2.16, 4.575, 17.773], [0.0, 0.007, 22.158], [0.0, 1.52, 24.35], [2.16, 3.062, 24.35], [2.16, 4.575, 22.158], [0.0, 0.007, 26.543], [0.0, 1.52, 28.735], [2.16, 3.062, 28.735], [2.16, 4.575, 26.543], [0.0, 0.007, 30.927], [0.0, 1.52, 33.12], [2.16, 3.062, 33.12], [2.16, 4.575, 30.927], [0.0, 6.116, 17.773], [0.0, 7.629, 19.966], [2.16, 9.171, 19.966], [2.16, 10.684, 17.773], [0.0, 6.116, 22.158], [0.0, 7.629, 24.35], [2.16, 9.171, 24.35], [2.16, 10.684, 22.158], [0.0, 6.116, 26.543], [0.0, 7.629, 28.735], [2.16, 9.171, 28.735], [2.16, 10.684, 26.543], [0.0, 6.116, 30.927], [0.0, 7.629, 33.12], [2.16, 9.171, 33.12], [2.16, 10.684, 30.927], [4.32, 0.007, 17.773], [4.32, 1.52, 19.966], [6.48, 3.062, 19.966], [6.48, 4.575, 17.773], [4.32, 0.007, 22.158], [4.32, 1.52, 24.35], [6.48, 3.062, 24.35], [6.48, 4.575, 22.158], [4.32, 0.007, 26.543], [4.32, 1.52, 28.735], [6.48, 3.062, 28.735], [6.48, 4.575, 26.543], [4.32, 0.007, 30.927], [4.32, 1.52, 33.12], [6.48, 3.062, 33.12], [6.48, 4.575, 30.927], [4.32, 6.116, 17.773], [4.32, 7.629, 19.966], [6.48, 9.171, 19.966], [6.48, 10.684, 17.773], [4.32, 6.116, 22.158], [4.32, 7.629, 24.35], [6.48, 9.171, 24.35], [6.48, 10.684, 22.158], [4.32, 6.116, 26.543], [4.32, 7.629, 28.735], [6.48, 9.171, 28.735], [6.48, 10.684, 26.543], [4.32, 6.116, 30.927], [4.32, 7.629, 33.12], [6.48, 9.171, 33.12], [6.48, 10.684, 30.927]]}, "superlattice_after_relaxing": {"cell_A": [[8.639, 0.0, 0.0], [0.0, 12.218, 0.0], [0.0, 0.0, 34.216]], "symbols": ["Cd", "S", "Cd", "S", "Cd", "Se", "Cd", "Se", "Cd", "S", "Cd", "S", "Cd", "Se", "Cd", "S", "Cd", "Se", "Cd", "Se", "Cd", "Se", "Cd", "Se", "Cd", "S", "Cd", "S", "Cd", "Se", "Cd", "Se", "Cd", "S", "Cd", "S", "Cd", "Se", "Cd", "Se", "Cd", "S", "Cd", "S", "Cd", "Se", "Cd", "S", "Cd", "Se", "Cd", "Se", "Cd", "Se", "Cd", "Se", "Cd", "S", "Cd", "S", "Cd", "Se", "Cd", "Se", "Al", "Sb", "Al", "Sb", "Al", "Sb", "Al", "Sb", "Al", "Sb", "Al", "Sb", "Al", "Sb", "Al", "Sb", "Al", "Sb", "Al", "Sb", "Al", "Sb", "Al", "Sb", "Al", "Sb", "Al", "Sb", "Al", "Sb", "Al", "Sb", "Al", "Sb", "Al", "Sb", "Al", "Sb", "Al", "Sb", "Al", "Sb", "Al", "Sb", "Al", "Sb", "Al", "Sb", "Al", "Sb", "Al", "Sb", "Al", "Sb", "Al", "Sb", "Al", "Sb", "Al", "Sb", "Al", "Sb", "Al", "Sb"], "positions_A": [[-0.0, 12.053, 0.93], [0.026, 1.269, 3.083], [2.101, 2.768, 2.985], [2.152, 4.428, 0.978], [0.066, 11.968, 5.137], [0.02, 1.286, 7.302], [2.159, 2.882, 7.289], [2.152, 4.39, 5.097], [0.066, 6.027, 0.947], [0.022, 7.48, 3.082], [2.16, 8.914, 3.059], [2.15, 10.514, 0.985], [-0.0, 5.952, 5.13], [0.02, 7.464, 7.302], [2.155, 9.043, 7.25], [2.146, 10.46, 5.116], [4.322, 12.002, 0.858], [4.3, 1.277, 3.072], [6.544, 2.697, 3.052], [6.487, 4.458, 1.019], [4.253, 11.917, 5.186], [4.298, 1.286, 7.307], [6.479, 2.815, 7.243], [6.487, 4.39, 5.106], [4.252, 6.013, 0.961], [4.297, 7.48, 3.088], [6.479, 8.841, 2.986], [6.491, 10.51, 0.973], [4.319, 5.939, 5.126], [4.298, 7.461, 7.303], [6.482, 8.982, 7.294], [6.492, 10.47, 5.098], [-0.001, 11.902, 9.433], [0.024, 1.267, 11.455], [2.098, 2.781, 11.352], [2.151, 4.39, 9.361], [0.062, 11.949, 13.513], [0.007, 1.369, 15.658], [2.158, 3.005, 15.743], [2.149, 4.393, 13.462], [0.063, 5.882, 9.438], [0.021, 7.472, 11.451], [2.16, 8.917, 11.419], [2.149, 10.471, 9.376], [-0.002, 5.94, 13.505], [0.012, 7.514, 15.683], [2.158, 9.158, 15.699], [2.146, 10.456, 13.478], [4.322, 11.857, 9.4], [4.299, 1.284, 11.478], [6.545, 2.713, 11.432], [6.486, 4.395, 9.378], [4.259, 11.893, 13.588], [4.312, 1.371, 15.681], [6.481, 2.99, 15.757], [6.49, 4.392, 13.488], [4.253, 5.868, 9.442], [4.298, 7.469, 11.448], [6.479, 8.846, 11.358], [6.491, 10.468, 9.372], [4.32, 5.915, 13.487], [4.307, 7.509, 15.664], [6.48, 9.108, 15.768], [6.494, 10.459, 13.474], [0.003, 0.17, 17.779], [-0.001, 1.735, 19.951], [2.159, 3.278, 20.041], [2.161, 4.765, 17.854], [0.0, 0.218, 22.153], [0.001, 1.727, 24.355], [2.16, 3.27, 24.413], [2.16, 4.787, 22.226], [0.001, 0.215, 26.548], [-0.001, 1.734, 28.732], [2.16, 3.273, 28.805], [2.159, 4.784, 26.604], [0.004, 0.219, 30.913], [0.011, 1.698, 33.108], [2.158, 3.244, 33.218], [2.161, 4.779, 31.017], [0.005, 6.279, 17.78], [-0.001, 7.837, 19.955], [2.159, 9.378, 20.03], [2.161, 10.875, 17.848], [0.0, 6.327, 22.16], [0.001, 7.841, 24.356], [2.16, 9.382, 24.405], [2.16, 10.894, 22.213], [0.0, 6.326, 26.545], [-0.001, 7.838, 28.732], [2.16, 9.377, 28.803], [2.16, 10.89, 26.602], [0.003, 6.328, 30.915], [0.007, 7.833, 33.09], [2.157, 9.359, 33.21], [2.162, 10.892, 31.006], [4.317, 0.173, 17.797], [4.321, 1.738, 19.962], [6.48, 3.282, 20.036], [6.478, 4.772, 17.85], [4.32, 0.217, 22.158], [4.319, 1.728, 24.355], [6.48, 3.267, 24.405], [6.48, 4.787, 22.222], [4.319, 0.213, 26.543], [4.321, 1.735, 28.72], [6.48, 3.276, 28.789], [6.48, 4.786, 26.591], [4.316, 0.225, 30.899], [4.308, 1.701, 33.089], [6.481, 3.204, 33.155], [6.479, 4.784, 30.995], [4.315, 6.284, 17.77], [4.321, 7.838, 19.951], [6.48, 9.384, 20.043], [6.479, 10.882, 17.865], [4.32, 6.327, 22.157], [4.319, 7.84, 24.356], [6.48, 9.38, 24.414], [6.48, 10.895, 22.226], [4.319, 6.326, 26.547], [4.321, 7.838, 28.736], [6.48, 9.382, 28.81], [6.48, 10.891, 26.607], [4.317, 6.334, 30.925], [4.313, 7.833, 33.107], [6.483, 9.345, 33.209], [6.478, 10.895, 31.016]]}, "run_times": ["r²SCAN+rVV10 relaxation of a strained layer in VASP, 2 runs (4 to 32 atoms): 119 to 1,449 s each on 16 vCPUs (AMD EPYC, Intel Xeon).", "r²SCAN and HSE06 levels of a strained layer in VASP, 2 runs (4 to 32 atoms): 63 to 1,979 s each on 16 vCPUs (AMD EPYC, Intel Xeon).", "r²SCAN levels of a strained layer, without and with spin–orbit coupling, in VASP, 2 runs (4 to 32 atoms): 42 to 716 s each on 16 vCPUs (AMD EPYC, Intel Xeon).", "r²SCAN relaxation of the superlattice in VASP (128 atoms): 3,319 s on 60 vCPUs (AMD EPYC)."]}